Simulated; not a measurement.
{"formula": "NaBiCdO4", "space_group": "Imma", "property": "electric field gradients and quadrupole couplings", "method": {"name": "r²SCAN", "program": "dft", "known_error": "In our tests on 74 crystals, 83 quadrupole couplings of various elements lay typically 10% from the measured ones, and within 25% four times in five, though small ones can be far off."}, "notes": ["The gradients are for atoms at rest. Vzz is the tensor's principal value of largest size. A coupling is the size of eQVzz/h, for the isotope's tabulated quadrupole moment Q (Stone, IAEA, INDC(NDS)-0833, 2021, and for Bi arXiv:2503.19488). A site's number counts its element's sites in the structure's order. The gradients are calculated with harder PAW data than usual, which can change the gradients at elements other than Bi by about a tenth.", "Spin–orbit coupling is left out, which can move the gradients at and beside Bi. In our tests it moved some heavy elements' by next to nothing, and Bi's in Bi₂Se₃ by over half.", "The remaining notes are on the crystal's structure and ground state.", "The gap of an oxide of Zn, Cd, In or tetravalent Sn in r²SCAN is often half the real one."], "caution": "Some of these results are doubtful; see the notes after them.", "values": {"sites": {"Na": {"Vzz_1e21_V_per_m2": -0.42, "asymmetry": 0.43, "isotope": "23Na", "quadrupole_coupling_size_MHz": 1.05, "highest_NQR_line_MHz": 0.539}, "Bi": {"Vzz_1e21_V_per_m2": -39.1, "asymmetry": 0.68, "Vzz_axis": "towards a neighbouring O", "isotope": "209Bi", "quadrupole_coupling_size_MHz": 399, "highest_NQR_line_MHz": 64.0}, "Cd": {"Vzz_1e21_V_per_m2": 11.2, "asymmetry": 0.61}, "O1": {"Vzz_1e21_V_per_m2": -7.82, "asymmetry": 0.91, "isotope": "17O", "quadrupole_coupling_size_MHz": 4.84, "highest_NQR_line_MHz": 1.3}, "O2": {"Vzz_1e21_V_per_m2": 12.1, "asymmetry": 0.23, "isotope": "17O", "quadrupole_coupling_size_MHz": 7.47, "highest_NQR_line_MHz": 2.22}}}, "structure": {"cell": {"a": 6.602, "b": 6.674, "c": 9.599}, "sites": [["Na", "4e", 0, 0.25, 0.6106], ["Bi", "4c", 0.25, 0.25, 0.25], ["Cd", "4a", 0, 0, 0], ["O", "8h", 0, 0.036, 0.248], ["O", "8i", 0.2324, 0.25, 0.0366]], "relaxed_in": "r²SCAN", "starting_structure": "a calculated one from the Alexandria database"}, "ground_state": {"method": "r²SCAN", "program": "dft", "energy_above_hull_meV_per_atom": 16, "magnetic_order": "none"}, "notes_on_the_results": {"notes": ["By Löwdin's projections, Bi's p orbital along the axis of Vzz holds 0.59 electrons, and the two across it 0.57 each on average. These counts move charge from anions to cations, so they compare only between sites with like neighbours, and to about 0.03 electron. In our tests an imbalance of under 0.2 electron followed the gradient poorly.", "Where the asymmetry is near 1, Vzz's sign and axis say little."]}, "run_times": {"this_property": ["r²SCAN single point with electric field gradients (14 atoms, 200 k-points, 800 eV cutoff): 57 s on 4 vCPUs (Intel Xeon).", "r²SCAN single point (14 atoms, 200 k-points): 24 s on 4 vCPUs (Intel Xeon).", "Together these used 5.4 vCPU-minutes."]}}